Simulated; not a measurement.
{"formula": "Nb2Co2Ga", "space_group": "Immm", "property": "magnetic ground state among collinear orders", "method": {"name": "r²SCAN", "program": "dft", "known_error": "On metals of V to Ni other than oxides and halides in our tests, it told rightly whether a magnet has a net moment or is an antiferromagnet in 82 of 96, made strong magnets' net moments 14% too large on average, and gave moments to 13 of 22 that have no magnetic order. Its competing phases and elements may have used any of our builds. Put on one zero, their energies agreed within 0.13 meV per atom in nine of ten, but about one magnetic run in fifty ended in another state."}, "notes": ["r²SCAN puts the magnetic metals Cr, Fe and Co too low in energy beside many of their compounds, so one that has been made can seem unstable, most of all where that element is among its competing phases."], "values": {"magnetic_order": "none", "kind_of_order_is_decided_in_this_method": true, "net_moment_μB_per_formula_unit": 0.0}, "structure": {"cell": {"a": 3.887, "b": 4.982, "c": 7.309}, "sites": [["Nb", "4i", 0, 0, 0.2954], ["Co", "4g", 0, 0.2706, 0], ["Ga", "2b", 0, 0.5, 0.5]], "relaxed_in": "r²SCAN", "starting_structure": "a calculated one from the Alexandria database"}, "ground_state": {"method": "r²SCAN", "program": "dft", "energy_above_hull_meV_per_atom": 149}, "notes_on_the_results": {"notes": ["No lower state came from starting with parallel or opposed spins."]}}